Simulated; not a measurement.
{"formula": "Sr2CaSi2", "space_group": "P4/mbm", "property": "a calculation that gave no result", "of": {"calculation": "magnetocrystalline anisotropy", "settings": {"functional": "r2SCAN", "self-consistent": false}}, "method": {"name": "magnetocrystalline anisotropy, for the crystal as relaxed in r²SCAN", "program": "dft"}, "caution": "The crystal's structure or ground state is in some doubt; see the notes after the results.", "structure": {"cell": {"a": 7.918, "c": 4.774}, "sites": [["Sr", "4g", 0.1739, 0.6739, 0], ["Ca", "2b", 0, 0, 0.5], ["Si", "4h", 0.3927, 0.8927, 0.5]], "relaxed_in": "r²SCAN", "starting_structure": "a calculated one from the Alexandria database"}, "ground_state": {"method": "r²SCAN", "program": "dft", "energy_above_hull_meV_per_atom": 92, "magnetic_order": "ferromagnetic", "kind_of_order_is_decided_in_this_method": false}, "notes_on_the_results": {"notes": ["The anisotropy is not settled, since the spins' response to spin–orbit coupling could not be solved.", "The remaining notes are on the crystal's structure and ground state.", "The magnetic order is undecided, since a rougher run with opposed spins, which are slight within the atomic spheres, ended near or below parallel spins and wasn't followed up. DFT often gives a metal weak moments that the real one lacks, so this one's may not be real."]}, "run_times": {"this_calculation": ["r²SCAN single point with force-theorem magnetic anisotropy, stopped by an error (10 atoms, 128 k-points, spin-polarised): 45 s on 16 vCPUs (Intel Xeon)."]}}